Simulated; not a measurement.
{"formula": "BiInS2", "space_group": "P3m1", "property": "one free layer's structure and bands, and the energy to peel it off the crystal", "method": {"name": "r²SCAN+rVV10", "program": "dft", "known_error": "In our tests its exfoliation energies lay within the wide scatter of measurements for three crystals and 35% under the one measurement for a fourth, and of gapless layers only graphene has been compared, whose work function it put 0.3 eV too low."}, "notes": ["The layer is polar, so its work functions are for its lower face and then its upper one, by the heights in its structure.", "The layer's values leave out spin–orbit coupling.", "The layer was relaxed with about 14 Å of vacuum between its images, keeping its symmetry, and wasn't tested for distortions or unstable vibrations. Its cell is converged to about 0.3% by its stress, with any steps made between relaxations in fixed cells.", "The space group and the ground state are the bulk crystal's, as are the sizes of the errors in the later notes, though their warnings about the method hold for the layer too."], "caution": "Some of these results are doubtful; see the notes after them.", "structure": {"free_layer": {"layer_group_in_its_standard_setting": "p3m1", "cell": {"a": 3.752, "b": 3.752, "gamma": 120.0}, "columns": ["element", "x", "y", "height_Å"], "atoms": [["Bi", 0.0, 0.0, -2.699], ["In", 0.6667, 0.3333, 1.436], ["S", 0.0, 0.0, -0.236], ["S", 0.3333, 0.6667, 2.699]], "relaxed_in": "r²SCAN+rVV10"}, "bulk_crystal": {"cell": {"a": 3.711, "c": 8.286}, "sites": [["Bi", "1a", 0, 0, 0], ["In", "1b", "1/3", "2/3", 0.4964], ["S", "1a", 0, 0, 0.3101], ["S", "1c", "2/3", "1/3", 0.6662]], "relaxed_in": "r²SCAN+rVV10", "starting_structure": "a calculated one from the Alexandria database"}}, "values": {"exfoliation_energy_meV_per_Å2": 52.4, "exfoliation_energy_meV_per_atom": 156, "exfoliation_energy_without_relaxing_the_layer_meV_per_Å2": 64.8, "exfoliation_energy_from_a_better_stacking_meV_per_Å2": 58.0, "layer_band_gap_eV": 0.0, "layer_states_at_fermi_level_per_eV_per_atom": 0.14, "layer_work_function_eV": [3.07, 6.21], "layer_step_in_vacuum_level_eV": 3.14, "layer_magnetic_order": "none", "layer_thickness_between_outermost_nuclei_Å": 5.4, "layer_strain_when_freed_percent": 1.1, "layer_spacing_in_the_crystal_Å": 8.29, "shortest_contact_between_layers_Å": 3.5}, "ground_state": {"method": "r²SCAN+rVV10", "program": "dft", "energy_above_hull_meV_per_atom": 58, "magnetic_order": "none"}, "notes_on_the_results": {"notes": ["By an estimate from runs of rigid layers, the crystal would gain 5.6 meV/Å² by sliding its layers to another stacking.", "The shortest contact between the crystal's layers is Bi–S, which may be partly a chemical bond, unlike those in the van der Waals crystals of our tests.", "The remaining notes are on the crystal's structure and ground state.", "Another structure of this formula, one from Alexandria in space group P2_1/m, lies 28 meV per atom below the crystal."]}, "run_times": {"this_property": ["r²SCAN+rVV10 single point, 6 runs (4 atoms): from 11 s (225 k-points, cell with vacuum) to 39 s (1,800 k-points) on 4 vCPUs (AMD EPYC), summing to 2.3 min.", "r²SCAN+rVV10 single point, 9 runs (4 atoms, 1,800 k-points): 19 to 25 s each on 16 vCPUs (AMD EPYC), summing to 3.3 min.", "r²SCAN+rVV10 relaxation in a fixed cell, 3 runs (4 atoms, 225 k-points, cell with vacuum, 6 steps): 15 to 17 s each on 4 vCPUs (AMD EPYC), summing to 49 s.", "r²SCAN+rVV10 single point with band energies (4 atoms, 225 k-points, bands at 115 k-points, cell with vacuum): 18 s on 4 vCPUs (AMD EPYC).", "Together these used 67 vCPU-minutes."]}}